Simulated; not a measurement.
{"formula": "Bi7Ta3O18", "space_group": "P1", "property": "point defect", "of": {"defect": "interstitial Ta"}, "method": {"name": "DD-RSH-CAM supercell at one k-point, with the atoms held where r²SCAN left them after a search in PBEsol, and corrected for its size", "program": "VASP 6.6.1, with our DFT code for the band gap and the permittivities, and pydefect 0.10.1 for the correction", "known_error": "This sort of defect wasn't checked systematically, but donors' levels deeper than 0.1 eV were 0.4 eV from measured ones on average, and anion vacancies' 0.2 eV."}, "notes": ["Charges from +5 to −1 were calculated, in a supercell of 112 atoms whose images lie 10.1 Å apart. There, at one mean-value k-point, away from Γ, VASP relaxed 18 defect structures with PBEsol, and then, with r²SCAN, the best at each charge that the defect held. A relaxation stops, often at its first step in the second functional, once it is predicted to gain under 4 meV more in the first or 8 meV in the second, and that gain is counted. One that runs out of steps may have up to 50 meV left. The size correction (after Kumagai and Oba) uses a static permittivity of 36 to 100 by axis.", "Each charge's spin was chosen in PBEsol, at a k-point that splits degenerate levels, so a higher one may be the true one. Only its likeliest places were calculated, so a lower one may have been missed. Only the nearest neighbours are listed, so longer bonds may be left out.", "The remaining notes are on the crystal's structure and ground state.", "With spin–orbit coupling a gap in r²SCAN is usually too narrow, so it needn't be nearer the real one than the gap without."], "caution": "Some of these results are doubtful; see the notes after them.", "values": {"host_band_gap_eV": 4.21, "stable_charges": null, "transition_levels": [{"charges": "+5/+2", "above_valence_band_eV": 3.29, "below_conduction_band_eV": 0.92}, {"charges": "+2/+1", "above_valence_band_eV": 3.43, "below_conduction_band_eV": 0.78}, {"charges": "+1/-1", "above_valence_band_eV": null, "below_conduction_band_eV": null}]}, "structure": {"cell": {"a": 6.655, "b": 7.613, "c": 16.687, "alpha": 103.15, "beta": 94.23, "gamma": 90.06}, "sites": [["Bi", "1a", 0, 0, 0], ["Bi", "1a", 0.0025, 0.4811, 0.9764], ["Bi", "1a", 0.132, 0.0336, 0.5845], ["Bi", "1a", 0.1297, 0.5413, 0.6197], ["Bi", "1a", 0.2998, 0.9045, 0.7992], ["Bi", "1a", 0.3573, 0.3889, 0.7959], ["Bi", "1a", 0.4681, 0.7556, 0.016], ["Bi", "1a", 0.4751, 0.2534, 0.0173], ["Bi", "1a", 0.6162, 0.8046, 0.616], ["Bi", "1a", 0.6292, 0.2927, 0.5884], ["Bi", "1a", 0.669, 0.0984, 0.2009], ["Bi", "1a", 0.7206, 0.5939, 0.1897], ["Bi", "1a", 0.9013, 0.7033, 0.4116], ["Bi", "1a", 0.9587, 0.2159, 0.4048], ["Ta", "1a", 0.1915, 0.8427, 0.188], ["Ta", "1a", 0.1952, 0.341, 0.1902], ["Ta", "1a", 0.418, 0.4611, 0.4167], ["Ta", "1a", 0.4237, 0.9566, 0.4119], ["Ta", "1a", 0.828, 0.6462, 0.7936], ["Ta", "1a", 0.8334, 0.1417, 0.7908], ["O", "1a", 0.1228, 0.579, 0.7598], ["O", "1a", 0.1276, 0.1781, 0.7781], ["O", "1a", 0.1179, 0.505, 0.434], ["O", "1a", 0.1239, 0.9272, 0.4443], ["O", "1a", 0.1348, 0.5978, 0.2007], ["O", "1a", 0.1625, 0.3143, 0.0606], ["O", "1a", 0.1655, 0.739, 0.0616], ["O", "1a", 0.2421, 0.0777, 0.1605], ["O", "1a", 0.2882, 0.8222, 0.6656], ["O", "1a", 0.303, 0.9275, 0.2993], ["O", "1a", 0.3086, 0.9812, 0.9652], ["O", "1a", 0.3179, 0.3677, 0.2978], ["O", "1a", 0.316, 0.4717, 0.9347], ["O", "1a", 0.333, 0.3243, 0.6473], ["O", "1a", 0.3575, 0.2192, 0.4375], ["O", "1a", 0.4568, 0.9779, 0.5372], ["O", "1a", 0.4601, 0.563, 0.5369], ["O", "1a", 0.4711, 0.6983, 0.3952], ["O", "1a", 0.4912, 0.3664, 0.156], ["O", "1a", 0.4913, 0.7872, 0.1577], ["O", "1a", 0.5472, 0.1005, 0.8026], ["O", "1a", 0.553, 0.7032, 0.8035], ["O", "1a", 0.6449, 0.0378, 0.0725], ["O", "1a", 0.6947, 0.0068, 0.4012], ["O", "1a", 0.6992, 0.4034, 0.4058], ["O", "1a", 0.7378, 0.5294, 0.0644], ["O", "1a", 0.7766, 0.5397, 0.6687], ["O", "1a", 0.7744, 0.1382, 0.6723], ["O", "1a", 0.798, 0.41, 0.8208], ["O", "1a", 0.8812, 0.7813, 0.5385], ["O", "1a", 0.8872, 0.8817, 0.764], ["O", "1a", 0.9038, 0.1604, 0.912], ["O", "1a", 0.9113, 0.8939, 0.197], ["O", "1a", 0.9153, 0.2987, 0.2016], ["O", "1a", 0.9311, 0.7474, 0.9066], ["O", "1a", 0.9693, 0.2572, 0.533]], "relaxed_in": "r²SCAN", "starting_structure": "a measured one from the Crystallography Open Database"}, "ground_state": {"method": "r²SCAN", "program": "our DFT code", "energy_above_hull_meV_per_atom": 3, "magnetic_order": "none"}, "notes_on_the_results": {"notes": ["VASP then ran DD-RSH-CAM on eight of the defect's structures and on the perfect cell, with the atoms held. Those are the states that were stable in r²SCAN or might become so, and the hybrid hasn't tested any other charge. The valence-band top is the perfect cell's highest level, moved by r²SCAN's step from its k-point to the true top, and the gap of 4.2 eV is DD-RSH-CAM's by our DFT code. These values leave out spin–orbit coupling, which narrows the ground state's gap by 0.33 eV. DD-RSH-CAM's share of exact exchange falls from 100% at short range to 18% at long range, which is the inverse of the crystal's electronic permittivity, and is half way between at 0.4 Å. Where a band edge is made of d levels whose shell isn't full, DD-RSH-CAM's gap can be far too wide: by 1 to 3 eV in the monoxides from MnO to NiO (Liu et al., 2020, J. Phys.: Condens. Matter 32, 015502). In our tests it is 0.7 eV too wide in TiO₂, whose shell is empty, and in LiCoO₂, whose cobalt has no moment, it is 6.5 eV where HSE06 gives 4.2.", "The study in r²SCAN has these doubts. At a charge of −1, but for the move of the conduction-band bottom to HSE06's, electrons are bound hardly more deeply than in the perfect crystal, if at all, and may lie on the host. So that charge isn't counted. Whether a charge more negative than +1 is stable isn't known, since that turns on an energy that this method can't give. The hybrid ran only on its structures, so a level beside a charge of −1 isn't settled here either.", "As the Fermi level rises through the gap, the defect's charge seems to go from +5 to +2, then +1, then −1. (+5/+2) lies 3.29 eV above the valence-band top and 0.92 eV below the conduction-band bottom. It takes more than one electron at once (negative U), and there the charge +4 lies 0.19 eV higher and +3 lies 0.01 eV higher. (+2/+1) lies 3.43 eV above the valence-band top and 0.78 eV below the conduction-band bottom. (+1/−1) isn't settled, and came out 3.50 eV above the valence-band top and 0.70 eV below the conduction-band bottom. It takes more than one electron at once (negative U), and there the charge 0 lies 0.11 eV higher.", "Counting from the valence-band top, the study from r²SCAN's energies, in HSE06's gap of 3.7 eV, has (+5/+3) at 2.86 eV; (+3/+1) at 2.91 eV; (+1/−1) at 3.00 eV. That puts (+5/+3) 0.81 eV, (+3/+1) 0.75 eV and (+1/−1) 0.66 eV below HSE06's conduction-band bottom. Not all of that study's levels are settled.", "At a charge of +2, with one unpaired electron and 58% of the atoms' spin on one Bi, it has 6 O at 1.96 to 2.09 Å, and one O atom has moved 1.2 Å towards it. At a charge of +1, it has 6 O at 1.97 to 2.13 Å, and one Bi atom has moved 1.2 Å away from it. At a charge of +5, it has 5 O at 1.88 to 2.00 Å, and 3 O atoms have moved 0.6 to 0.8 Å towards it. At a charge of −1, it has 6 O at 1.95 to 2.13 Å, and 2 O atoms have moved 1.0 to 1.1 Å off their sites.", "At a charge of +5, DD-RSH-CAM leaves a force of 1.2 eV/Å, net of any in the perfect cell, on an atom, so that state might gain up to some tenths of an eV by relaxing.", "Where Ta has a partly filled d or f shell, its levels are less sure, since its structures and spins are r²SCAN's, and a hybrid too can misplace such a shell. At a charge of +5 the correction for the cell's size is 0.6 eV. It takes the charge as a point, and hasn't been tested here at so high a charge, so what rests on that state is less sure than usual.", "The remaining notes are on the crystal's structure and ground state.", "The ground state's band edges weren't searched for again with spin–orbit coupling, so its gap with that may be too wide.", "Without spin–orbit coupling, a wide gap in r²SCAN of an oxide of Bi is typically within about 10% of the measured edge of absorption."]}, "run_times": {"this_property": ["Our DFT code, r²SCAN DFPT permittivity and Born charges with their ground state (56 atoms, 12 k-points, further k-points of its own for the field's response): 2.6 min on 16 vCPUs (AMD EPYC).", "Our DFT code, RPA@r²SCAN dielectric matrix at one q-point with its ground state (56 atoms, 2 k-points, 3,425 empty bands, 100 eV screening cutoff): 6.8 min on 16 vCPUs (AMD EPYC).", "Our DFT code, DD-RSH-CAM single point (56 atoms, 9 k-points): 6.6 min on 32 vCPUs (AMD EPYC).", "Our DFT code, DD-RSH-CAM's screened stand-in single point with band energies (56 atoms, 9 k-points, bands at 3 k-points): 9.2 min on 32 vCPUs (AMD EPYC).", "Our DFT code, r²SCAN single point (56 atoms, 12 k-points): 28 s on 16 vCPUs (AMD EPYC).", "Our DFT code, HSE06 single point with band energies (56 atoms, 9 k-points, bands at 3 k-points): 6.4 min on 32 vCPUs (AMD EPYC).", "Our DFT code, r²SCAN single point with band energies (56 atoms, 32 k-points, bands at 4 k-points): 45 s on 16 vCPUs (AMD EPYC).", "Our DFT code, r²SCAN DFPT Γ-point phonons, permittivity and Born charges with their ground state (56 atoms, 12 k-points, further k-points of its own for the field's response): 12 min on 16 vCPUs (AMD EPYC).", "pydefect, finite-size charge corrections, 34 runs: 2 to 16 s each on 4 vCPUs, summing to 2.3 min.", "Its runs, timed or not, include those on the perfect crystal, and the semilocal search for the defect's structures."]}}